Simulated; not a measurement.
{"subject": "A step of wet etching: the Si–H bond of Si(OSiH₃)(SiH₃)₂–H, attacked in water by water, with 3 further water molecules", "context": "The cluster is a free molecule that stands for one site of silicon's native oxide, with no lattice to hold it. The etchant is met in rinses and every aqueous bath. Clusters and etchants are crossed systematically, so this needn't be a workable etch, and one step's rate isn't a film's etch rate.", "cluster_smiles": "[SiH3]O[Si:1]([SiH3])([SiH3])[H:2]", "etchant_smiles": "[OH2:3]", "numbered_atoms": "1 is the centre, 2 leaves it, and 3 or an atom like it attacks. Protons on N, O, S and halogens are free to move, so the names are of the starting forms.", "total_charge": 0, "method": {"search": "A learned potential (OrbMol-v2), with a correction for the solvent that we fitted to DFT, searched at random for the complexes, intermediates and saddles, with protons passing directly or by way of the other molecules. It kept only paths on which the named etchant breaks the named bond, though a water may bind the centre too, and which leave the cluster's other bonds whole. So an attack by another of the molecules, on another bond or on a capping group may be faster. Most of that search ran on a quicker network that we taught to copy the potential, which then refined the lowest. All structures are closed shells, so no path by way of radicals, or of the solid's own electrons and holes, was searched.", "structures_and_vibrations": "B3LYP-D4 in PySCF, in a C-PCM continuum of water with SMD's radii (but at least 2 Å for metals), then converged the lowest candidates, followed each saddle downhill to both its ends by relaxations in short steps, and gave the vibrations, by differences of its forces. Its basis is def2-SVP on H to F, and def2-TZVP on heavier atoms without the main groups' f functions, with diffuse functions on N, chalcogens and halogens. Every structure, vibration and energy here is from DFT or beyond. ", "energies": "Final energies are single points by PySCF, in the def2-TZVPD basis with density fitting, in SMD's continuum of water at 25 °C, with SMD18's radii for Br and I and at least 2 Å for each metal. Elements past Kr have def2's scalar-relativistic core potentials, and there is no other relativity, no spin–orbit coupling and no counterpoise correction. The second continuum is C-PCM, with 1.2 times the van der Waals radii (1.32 Å for H, and at least 2.4 Å for metals) and no surface tensions. The values in a vacuum are on the same structures. There most ions with two or more negative charges don't bind their last electrons, which only the basis holds in. CCSD(T) is a composite estimate of its basis limit in a vacuum, with ωB97M-V's solvation energy added: Hartree–Fock in quadruple zeta, MP2's correlation extrapolated from triple and quadruple zeta (both by PySCF), and Psi4's DLPNO-CCSD(T) less its local MP2 in triple zeta, with its normal cut-offs, but for a tight one on pairs and looser ones on triples. The bases are jun-cc-pV(n+d)Z for H, B to F and Al to Cl, cc-pwCVnZ for the d block, and aug-cc-pwCVnZ less its highest diffuse shell for the heavier p block, with core potentials from Cu on. The d block's outer cores and the heavier p block's d shells are correlated, and other cores are frozen. On 14 small reactions of ours, the local approximation was 0.014 eV (0.6% of their mean size) from canonical CCSD(T) on average, and at most 0.04 eV (3%), and bound every complex a little too weakly.", "charges_and_bond_orders": "Charges, Wiberg's bond orders (both in intrinsic atomic orbitals) and frontier levels are ωB97M-V's in SMD. Atoms are numbered by their lines in that point's own structure, and angles are in degrees.", "free_energies": "A free energy adds to each method's energy the zero-point and thermal terms of a rigid rotor and harmonic oscillator, with Grimme's free-rotor entropy for soft modes, at 1 mol/L. Each state is the lowest arrangement that was found for it, with no symmetry number or entropy of conformers, so values are for one bond. Changes of conformer and of hydrogen bonds, the moves of protons away from an intermediate's centre or within the reactants' and products' complexes, and a metal's uptake of water are all taken to be fast.", "barriers_and_rates": "The barrier is the largest rise in free energy along the path, from the separate reactants, their complex, or any intermediate that is reached before that rise's top. B3LYP-D4, with estimated thermal terms, judges which minima off the path are so reached. But where such a minimum seemed deep enough to raise the barrier, and its way in lay within about 30 kJ/mol of that top, ωB97M-V at 25 °C settles it for all methods. Every method's barrier is along the path that is lowest by ωB97M-V, which needn't be its own lowest. Rates are Eyring's, with no tunnelling or recrossing. The continuum is that of pure water at 25 °C at every temperature, which is a rough stand-in for a hot or concentrated bath, and its own entropy is counted in the energy. Bringing molecules together costs a gas's entropy here, so a barrier from the separate reactants probably grows too fast with temperature, by roughly 15 kJ/mol in 100 K, and these rates give no reliable activation energy."}, "known_errors": "These calculations missed their check against measurements, in every method. On 31 measured rates of molecules in water, ωB97M-V's barriers are 13 kJ/mol (17%) off on average, which is over a hundredfold in rate. It orders 49 of 53 clearly different pairs of molecules' rates rightly, but its differences are about as far off as the measured ones are large. Against 19 etch rates of Si, Ge and their compounds, each taken as one site's barrier, it's 27 kJ/mol (30%) off, and orders only 16 of 21 clear pairs rightly, so it doesn't predict selectivities. Its 22 activation energies are 30 kJ/mol (51%) too low on average. No molecule tested an oxidation, fluoride's attack on Si, or any bond of Si or Ge but Si–O, and nothing tested HfO₂, ZrO₂, a low-k film or any III–V compound but AlN. For Si–Si and Si–H bonds, ωB97M-V's barriers are 4 kJ/mol (5%) off on average against five etch rates of silicon, in baths with no oxidant. In our own tests, three new searches in place of the one, with an earlier and less thorough way of following them up, moved 102 barriers by 4 kJ/mol (6%) on average, 13 of them by over 10, and by at most 26. Converging and vibrating the structures again in a triple-zeta basis on every atom moved 21 smaller cases' barriers by 1.2 kJ/mol (1.4%) on average, and by at most 4. The forces leave out the grid's response. Adding it, on a finer grid, moved 34 structures' free energies by 0.3 kJ/mol on average (0.4% of a typical barrier), and by at most 3.", "separate_reactants": {"about": "The zero of every level is the cluster alone at 1 mol/L, and the etchant together with its waters at 13.8 mol/L, which is pure water's 55.3 shared among such clusters, each in the continuum.", "cluster": {"centre": "Si3", "centre's_charge": 0.69, "centre's_neighbours": [{"atoms": "Si3–H9", "group": "H, which leaves", "length_ang": 1.487, "bond_order": 0.92, "charge": -0.14}, {"atoms": "Si3–O2", "group": "O(Si)", "length_ang": 1.66, "bond_order": 0.72, "charge": -1.01, "hydrogen_bonds_accepted": 0, "angle_from_the_leaving_atom": 107}, {"atoms": "Si3–Si4", "group": "SiH₃", "length_ang": 2.354, "bond_order": 0.96, "charge": 0.35, "angle_from_the_leaving_atom": 109}, {"atoms": "Si3–Si5", "group": "SiH₃", "length_ang": 2.353, "bond_order": 0.96, "charge": 0.36, "angle_from_the_leaving_atom": 110}], "highest_filled_eV": -9.36, "lowest_empty_eV": 0.817}, "etchant_with_its_waters": {"molecules": "4 H₂O", "highest_filled_eV": -11.552}}, "mechanism": "associative: the centre takes a new group, and the bond breaks afterwards", "lowest_path_found": [{"point": "the reactants' complex", "molecules": "Si₄H₁₀O + 4 H₂O", "free_energy_at_25_C_kJ_per_mol": {"ωB97M-V": 24.1, "PBE0-D3(BJ)": 22.0, "r²SCAN-D4": 23.2, "LC-ωPBE-D3(BJ)": 24.3, "CCSD(T)": 25.8, "ωB97M-V in C-PCM": 29.2}, "energy_without_thermal_terms_by_ωB97M-V_kJ_per_mol": -21.5, "centre": "Si3", "centre's_charge": 0.65, "centre's_neighbours": [{"atoms": "Si3–H6", "group": "H, which leaves", "length_ang": 1.491, "bond_order": 0.92, "charge": -0.14}, {"atoms": "Si3–O2", "group": "O(Si)", "length_ang": 1.676, "bond_order": 0.7, "charge": -1.0, "hydrogen_bonds_accepted": 1, "angle_from_the_leaving_atom": 108}, {"atoms": "Si3–Si4", "group": "SiH₃", "length_ang": 2.35, "bond_order": 0.97, "charge": 0.38, "angle_from_the_leaving_atom": 109}, {"atoms": "Si3–Si5", "group": "SiH₃", "length_ang": 2.351, "bond_order": 0.97, "charge": 0.38, "angle_from_the_leaving_atom": 109}]}, {"point": "saddle 1", "what": "Between the two ends of its descents, Si3–O9 forms, H23 moves from O10 to O8 and H26 moves from O9 to O10.", "unstable_mode_per_cm": "400i", "that_mode_mostly_changes": ["O10–H23", "O8–H23"], "free_energy_at_25_C_kJ_per_mol": {"ωB97M-V": 91.3, "PBE0-D3(BJ)": 87.1, "r²SCAN-D4": 80.2, "LC-ωPBE-D3(BJ)": 87.9, "CCSD(T)": 110.3, "ωB97M-V in C-PCM": 100.5}, "energy_without_thermal_terms_by_ωB97M-V_kJ_per_mol": 39.9, "note": "By ωB97M-V, with the thermal terms, it lies under a neighbouring minimum, and so is no barrier from that side.", "centre": "Si3", "centre's_charge": 0.7, "centre's_neighbours": [{"atoms": "Si3–H6", "group": "H, which leaves", "length_ang": 1.488, "bond_order": 0.89, "charge": -0.18}, {"atoms": "Si3–O2", "group": "O(Si)", "length_ang": 1.885, "bond_order": 0.42, "charge": -1.03, "hydrogen_bonds_accepted": 1, "angle_from_the_leaving_atom": 87}, {"atoms": "Si3–Si4", "group": "SiH₃", "length_ang": 2.354, "bond_order": 0.95, "charge": 0.34, "angle_from_the_leaving_atom": 117}, {"atoms": "Si3–Si5", "group": "SiH₃", "length_ang": 2.354, "bond_order": 0.95, "charge": 0.33, "angle_from_the_leaving_atom": 125}, {"atoms": "Si3–O9", "group": "OH", "length_ang": 1.88, "bond_order": 0.45, "charge": -0.9, "hydrogen_bonds_accepted": 1, "angle_from_the_leaving_atom": 90}], "other_changing_bonds": [{"atoms": "O8–H23", "length_ang": 1.151, "bond_order": 0.48}, {"atoms": "O9–H26", "length_ang": 1.521, "bond_order": 0.2}, {"atoms": "O10–H23", "length_ang": 1.277, "bond_order": 0.36}, {"atoms": "O10–H26", "length_ang": 1.037, "bond_order": 0.64}]}, {"point": "intermediate 1", "what": "an adduct", "molecules": "Si₄H₁₁O₂⁻ + H₃O⁺ + 2 H₂O", "free_energy_at_25_C_kJ_per_mol": {"ωB97M-V": 92.8, "PBE0-D3(BJ)": 88.5, "r²SCAN-D4": 82.4, "LC-ωPBE-D3(BJ)": 90.2, "CCSD(T)": 110.9, "ωB97M-V in C-PCM": 102.6}, "energy_without_thermal_terms_by_ωB97M-V_kJ_per_mol": 38.2, "centre": "Si3", "centre's_charge": 0.71, "centre's_neighbours": [{"atoms": "Si3–H6", "group": "H, which leaves", "length_ang": 1.484, "bond_order": 0.9, "charge": -0.17}, {"atoms": "Si3–O2", "group": "O(Si)", "length_ang": 1.898, "bond_order": 0.42, "charge": -1.02, "hydrogen_bonds_accepted": 1, "angle_from_the_leaving_atom": 86}, {"atoms": "Si3–Si4", "group": "SiH₃", "length_ang": 2.352, "bond_order": 0.95, "charge": 0.34, "angle_from_the_leaving_atom": 118}, {"atoms": "Si3–Si5", "group": "SiH₃", "length_ang": 2.357, "bond_order": 0.94, "charge": 0.31, "angle_from_the_leaving_atom": 123}, {"atoms": "Si3–O9", "group": "OH", "length_ang": 1.863, "bond_order": 0.47, "charge": -0.9, "hydrogen_bonds_accepted": 1, "angle_from_the_leaving_atom": 86}]}, {"point": "saddle 2", "what": "Between the two ends of its descents, Si3–H6 breaks and H26 moves from O10 to H6.", "unstable_mode_per_cm": "540i", "that_mode_mostly_changes": ["H6–H26", "O10–H26", "Si3–H6"], "free_energy_at_25_C_kJ_per_mol": {"ωB97M-V": 93.9, "PBE0-D3(BJ)": 82.6, "r²SCAN-D4": 73.7, "LC-ωPBE-D3(BJ)": 93.9, "CCSD(T)": 106.6, "ωB97M-V in C-PCM": 102.1}, "energy_without_thermal_terms_by_ωB97M-V_kJ_per_mol": 54.4, "centre": "Si3", "centre's_charge": 0.94, "centre's_neighbours": [{"atoms": "Si3–H6", "group": "H, which leaves", "length_ang": 1.818, "bond_order": 0.39, "charge": -0.32}, {"atoms": "Si3–O2", "group": "O(Si)", "length_ang": 1.739, "bond_order": 0.55, "charge": -1.04, "hydrogen_bonds_accepted": 0, "angle_from_the_leaving_atom": 178}, {"atoms": "Si3–Si4", "group": "SiH₃", "length_ang": 2.343, "bond_order": 0.92, "charge": 0.31, "angle_from_the_leaving_atom": 81}, {"atoms": "Si3–Si5", "group": "SiH₃", "length_ang": 2.342, "bond_order": 0.92, "charge": 0.32, "angle_from_the_leaving_atom": 78}, {"atoms": "Si3–O8", "group": "OH", "length_ang": 1.704, "bond_order": 0.67, "charge": -0.87, "hydrogen_bonds_accepted": 1, "angle_from_the_leaving_atom": 85}], "other_changing_bonds": [{"atoms": "H6–H26", "length_ang": 1.137, "bond_order": 0.28}, {"atoms": "O10–H26", "length_ang": 1.117, "bond_order": 0.53}]}, {"point": "the products' complex", "molecules": "Si₄H₁₀O₂ + H₂ + 3 H₂O", "free_energy_at_25_C_kJ_per_mol": {"ωB97M-V": -59.5, "PBE0-D3(BJ)": -54.3, "r²SCAN-D4": -63.4, "LC-ωPBE-D3(BJ)": -57.5, "CCSD(T)": -56.3, "ωB97M-V in C-PCM": -57.5}, "energy_without_thermal_terms_by_ωB97M-V_kJ_per_mol": -82.0, "centre": "Si3", "centre's_charge": 1.05, "centre's_neighbours": [{"atoms": "Si3–H6", "group": "H₂, which leaves", "length_ang": 4.349, "bond_order": 0, "charge": 0.01}, {"atoms": "Si3–O2", "group": "O(Si)", "length_ang": 1.653, "bond_order": 0.71, "charge": -1.01, "hydrogen_bonds_accepted": 0}, {"atoms": "Si3–Si4", "group": "SiH₃", "length_ang": 2.352, "bond_order": 0.94, "charge": 0.34}, {"atoms": "Si3–Si5", "group": "SiH₃", "length_ang": 2.354, "bond_order": 0.93, "charge": 0.34}, {"atoms": "Si3–O8", "group": "OH", "length_ang": 1.657, "bond_order": 0.77, "charge": -0.89, "hydrogen_bonds_accepted": 1}], "imaginary_modes_counted_as_real_per_cm": ["57i", "14i"]}], "barrier": {"at_25_C_kJ_per_mol": {"ωB97M-V": 93.9, "PBE0-D3(BJ)": 88.5, "r²SCAN-D4": 82.4, "LC-ωPBE-D3(BJ)": 93.9, "CCSD(T)": 110.9, "ωB97M-V in C-PCM": 102.6}, "range_over_the_methods_kJ_per_mol": 28.5, "that_range_as_percent_of_ωB97M-V's_barrier": 30, "by_ωB97M-V_it_runs": "from the separate reactants to saddle 2", "its_parts_by_ωB97M-V_kJ_per_mol": {"energy_in_a_vacuum": 75.6, "the_continuum": -21.2, "zero_point_energy": -6.8, "thermal_enthalpy": -1.7, "minus_T_times_entropy": 48.0}, "the_same_rise_by_the_structures'_B3LYP-D4_kJ_per_mol": 105.8}, "rates": [{"celsius": 25, "barrier_by_ωB97M-V_kJ_per_mol": 93.9, "log10_of_the_rate_per_second_in_pure_water": {"ωB97M-V": -3.7, "PBE0-D3(BJ)": -2.7, "r²SCAN-D4": -1.6, "LC-ωPBE-D3(BJ)": -3.6, "CCSD(T)": -6.6, "ωB97M-V in C-PCM": -5.2}}, {"celsius": 80, "barrier_by_ωB97M-V_kJ_per_mol": 103.2, "log10_of_the_rate_per_second_in_pure_water": {"ωB97M-V": -2.4, "PBE0-D3(BJ)": -1.7, "r²SCAN-D4": -0.8, "LC-ωPBE-D3(BJ)": -2.4, "CCSD(T)": -5.0, "ωB97M-V in C-PCM": -3.8}}, {"celsius": 160, "barrier_by_ωB97M-V_kJ_per_mol": 117.3, "log10_of_the_rate_per_second_in_pure_water": {"ωB97M-V": -1.2, "PBE0-D3(BJ)": -0.7, "r²SCAN-D4": 0.1, "LC-ωPBE-D3(BJ)": -1.1, "CCSD(T)": -3.5, "ωB97M-V in C-PCM": -2.4}}], "net_reaction": {"about": "That bond's reaction with the neutral reagent, between separate molecules in the continuum with no explicit water, each at 1 mol/L but for water, which is pure. Against eight measured equilibria, ωB97M-V's net reactions are 28 kJ/mol (109%) too favourable for the four in which HF replaces a borate's OH, and 6 (47%) off on average for the rest.", "smiles": "O + [SiH3]O[SiH]([SiH3])[SiH3] >> O[Si]([SiH3])([SiH3])O[SiH3] + [H][H]", "free_energy_at_25_C_kJ_per_mol": {"ωB97M-V": -73.6, "PBE0-D3(BJ)": -65.1, "r²SCAN-D4": -77.5, "LC-ωPBE-D3(BJ)": -69.0, "CCSD(T)": -71.5, "ωB97M-V in C-PCM": -81.1}, "energy_without_thermal_terms_by_ωB97M-V_kJ_per_mol": -61.5}, "other_saddles_or_held_points": {"about": "These are the structures' own B3LYP-D4 energies, with no thermal terms, above the reactants' complex. None is on the paths above.", "list": [{"between": ["intermediate 1", "a side reaction's product"], "is_a_saddle": true, "energy_kJ_per_mol": 70.6, "changing_bonds_ang": ["O–Si 1.96", "O–H 1.54", "O–H 1.03", "O–H 1.24", "O–H 1.18"]}, {"between": ["the reactants' complex", "an adduct"], "is_a_saddle": true, "energy_kJ_per_mol": 70.7, "changing_bonds_ang": ["Si–O 1.88"]}, {"between": ["the products' complex", "an adduct"], "is_a_saddle": true, "energy_kJ_per_mol": 93.1, "changing_bonds_ang": ["Si–H 1.72", "H–H 1.15", "O–H 1.48", "O–H 1.05", "O–H 1.10"]}, {"between": ["the reactants' complex", "the products' complex"], "is_a_saddle": true, "energy_kJ_per_mol": 106.3, "changing_bonds_ang": ["Si–H 1.69", "H–H 1.40", "O–H 1.64", "O–H 1.02", "O–H 1.19", "O–H 1.23"]}]}, "starts_in_the_search": 9398, "series": ["Si–H, with SiH₃ or OSiH₃ on the centre, in which what changes is the number of OSiH₃ groups on the centre", "Si(OSiH₃)(SiH₃)₂–H with each etchant"], "structures_ang": {"the separate cluster": ["Si -1.988 0.115 1.607", "O -0.361 0.259 1.408", "Si 0.910 0.146 0.347", "Si 0.977 -1.999 -0.621", "Si 0.717 1.803 -1.314", "H -2.421 -1.257 1.243", "H -2.692 1.095 0.742", "H -2.300 0.384 3.029", "H 2.152 0.371 1.133", "H 2.162 -2.101 -1.514", "H 1.068 -3.056 0.421", "H -0.248 -2.240 -1.430", "H 0.690 3.165 -0.717", "H -0.537 1.604 -2.089", "H 1.871 1.711 -2.247"], "the reactants' complex": ["Si 0.749 -3.525 0.011", "O 0.777 -1.881 0.236", "Si 1.484 -0.799 1.302", "Si 3.185 0.369 0.178", "Si -0.169 0.633 2.162", "H 2.079 -1.585 2.421", "O -0.167 2.115 -1.974", "O -2.539 2.874 -0.814", "O -3.170 0.226 -0.391", "O -0.846 -0.512 -1.687", "H 0.357 -4.194 1.274", "H -0.242 -3.803 -1.052", "H 2.092 -3.997 -0.403", "H 2.603 1.206 -0.904", "H 4.164 -0.575 -0.425", "H 3.896 1.257 1.136", "H 0.413 1.398 3.298", "H -1.335 -0.148 2.652", "H -0.629 1.594 1.129", "H -0.312 1.139 -1.872", "H 0.630 2.306 -1.457", "H -1.642 2.700 -1.197", "H -2.371 3.331 0.024", "H -3.983 0.020 -0.876", "H -3.037 1.200 -0.509", "H -1.697 -0.349 -1.214", "H -0.289 -0.999 -1.050"], "saddle 1": ["Si 0.306 -0.072 -3.125", "O 0.547 -0.271 -1.525", "Si 0.408 0.772 0.039", "Si 1.214 2.771 -0.908", "Si -1.907 0.359 -0.053", "H 1.409 -0.151 0.638", "O 0.416 -2.696 -0.374", "O 0.018 -2.538 2.171", "O 0.180 1.596 1.713", "O -0.443 -0.388 3.198", "H -0.554 -1.165 -3.657", "H 1.591 -0.100 -3.878", "H -0.360 1.226 -3.422", "H 2.175 3.442 0.018", "H 0.107 3.744 -1.137", "H 1.915 2.600 -2.214", "H -2.739 1.092 0.945", "H -2.216 -1.090 0.117", "H -2.424 0.731 -1.403", "H -0.322 -3.175 -0.783", "H 0.471 -1.829 -0.863", "H 0.166 -2.545 1.155", "H -0.201 -1.500 2.618", "H 0.829 -2.888 2.579", "H 1.005 1.949 2.082", "H -0.207 0.451 2.637", "H -1.383 -0.325 3.432"], "intermediate 1": ["Si 0.400 -0.147 -3.104", "O 0.576 -0.289 -1.489", "Si 0.402 0.804 0.052", "Si 1.291 2.758 -0.909", "Si -1.918 0.406 -0.067", "H 1.345 -0.139 0.705", "O 0.418 -2.683 -0.348", "O 0.059 -2.583 2.143", "O 0.289 1.628 1.719", "O -0.340 -0.391 3.239", "H -0.201 -1.395 -3.651", "H 1.707 0.061 -3.785", "H -0.484 0.990 -3.478", "H 2.597 3.101 -0.274", "H 0.390 3.923 -0.666", "H 1.532 2.697 -2.379", "H -2.736 1.274 0.832", "H -2.236 -1.003 0.310", "H -2.450 0.592 -1.448", "H -0.329 -3.146 -0.758", "H 0.484 -1.802 -0.824", "H 0.200 -2.571 1.101", "H -0.111 -1.612 2.569", "H 0.864 -2.952 2.547", "H -0.356 2.348 1.785", "H -0.115 0.441 2.698", "H -1.276 -0.310 3.482"], "saddle 2": ["Si -2.605 -0.942 -2.855", "O -1.987 0.027 -1.695", "Si -0.974 -0.150 -0.293", "Si 0.998 -0.994 -1.239", "Si -2.222 -1.629 1.025", "H 0.046 -0.280 1.206", "O 3.963 0.038 1.284", "O -1.038 1.511 0.080", "O 0.918 3.084 1.065", "O 1.670 0.900 2.229", "H -2.136 -0.503 -4.196", "H -2.185 -2.355 -2.652", "H -4.090 -0.887 -2.835", "H 0.908 -1.369 -2.682", "H 2.106 -0.001 -1.126", "H 1.426 -2.210 -0.490", "H -2.698 -0.949 2.265", "H -3.430 -2.224 0.375", "H -1.351 -2.760 1.452", "H 4.721 0.586 1.546", "H 3.951 0.074 0.313", "H -1.593 1.992 -0.554", "H 2.559 0.590 1.861", "H 0.150 2.590 0.673", "H 0.528 3.749 1.653", "H 0.878 0.285 1.737", "H 1.486 1.829 1.852"], "the products' complex": ["Si 1.954 -0.876 1.022", "O 1.254 0.555 0.600", "Si 0.262 1.325 -0.475", "Si 1.505 1.915 -2.382", "Si -0.703 3.129 0.689", "H -0.741 -0.299 3.433", "O -1.408 -3.355 0.122", "O -0.903 0.277 -1.014", "O -2.443 -0.907 0.793", "O -0.172 -2.198 -2.054", "H 2.679 -1.448 -0.140", "H 2.905 -0.607 2.124", "H 0.922 -1.838 1.473", "H 0.648 2.614 -3.376", "H 2.624 2.820 -2.007", "H 2.076 0.697 -3.019", "H -1.543 3.948 -0.226", "H -1.560 2.632 1.800", "H 0.355 4.002 1.263", "H -0.740 -3.638 0.765", "H -0.746 0.396 3.123", "H -1.531 -0.110 -0.333", "H -0.372 -1.274 -1.780", "H -2.103 -1.828 0.652", "H -2.124 -0.653 1.674", "H -0.891 -3.030 -0.656", "H 0.796 -2.250 -2.072"]}, "run_times": ["search by a learned potential (OrbMol-v2) plus a model of solvation (27 atoms): 439 s on 32 vCPUs (AMD EPYC).", "convergence of saddles, with the descents to their ends, by B3LYP-D4 in C-PCM water, in PySCF, 5 runs (27 atoms): 748 to 1,145 s each on 8 vCPUs (AMD EPYC, Intel Xeon).", "relaxation of the lowest candidates by B3LYP-D4 in C-PCM water, in PySCF, 3 runs (27 atoms): 447 to 466 s each on 8 vCPUs (AMD EPYC).", "vibrations by B3LYP-D4 in C-PCM water, in PySCF, 7 runs (15 to 27 atoms): 168 to 1,188 s each on 16 vCPUs (AMD EPYC, Intel Xeon).", "search by a learned potential (OrbMol-v2) plus a model of solvation, 3 runs (12 to 16 atoms): 137 to 287 s each on 16 vCPUs (AMD EPYC).", "relaxation of the lowest candidates by B3LYP-D4 in C-PCM water, in PySCF, 5 runs (2 to 16 atoms): 12 to 224 s each on 4 vCPUs (AMD EPYC).", "vibrations by B3LYP-D4 in C-PCM water, in PySCF, 3 runs (2 to 12 atoms): 4 to 235 s each on 4 vCPUs (AMD EPYC, Intel Xeon).", "search by a learned potential (OrbMol-v2) plus a model of solvation, 2 runs (2 to 3 atoms): 10 to 13 s each on 4 vCPUs (AMD EPYC).", "def2-TZVPD single points in PySCF, in four functionals in SMD water, and in ωB97M-V also in C-PCM and a vacuum, 10 runs (2 to 27 atoms): 5 to 1,326 s each on 4 vCPUs (AMD EPYC, Intel Xeon)."]}